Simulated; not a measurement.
{"formula": "SrTe", "space_group": "Fm-3m", "property": "point defect", "of": {"defect": "Y on Sr's site"}, "method": {"name": "HSE06 supercell at one k-point, with the atoms held where r²SCAN+rVV10 left them after a search in PBEsol, and corrected for its size", "program": "VASP 6.6.1, with our DFT code for the band gap and the permittivities, and pydefect 0.10.1 for the correction", "known_error": "Twenty donors' levels were 0.13 eV from measured ones on average, but the eight deeper than 0.1 eV were 0.3 off and the worst 1.2."}, "notes": ["Charges from +1 to −3 were calculated, in a supercell of 54 atoms whose images lie 14.1 Å apart. There, at one mean-value k-point, away from Γ, VASP relaxed 18 defect structures with PBEsol, and then, with r²SCAN+rVV10, the best at each charge that the defect held. A relaxation stops, often at its first step in the second functional, once it is predicted to gain under 4 meV more in the first or 8 meV in the second, and that gain is counted. One that runs out of steps may have up to 50 meV left. The size correction (after Kumagai and Oba) uses a static permittivity of 10.2.", "Only the nearest neighbours are listed, so longer bonds may be left out.", "The remaining notes are on the crystal's structure and ground state.", "The gap in r²SCAN+rVV10 is typically 20 to 30% too narrow, by our tests.", "With spin–orbit coupling a gap in r²SCAN+rVV10 is usually too narrow, so it needn't be nearer the real one than the gap without."], "caution": "Some of these results are doubtful; see the notes after them.", "structure": {"cell": {"a": 6.666}, "sites": [["Sr", "4a", 0, 0, 0], ["Te", "4b", 0.5, 0.5, 0.5]], "relaxed_in": "r²SCAN+rVV10", "starting_structure": "a calculated one from the Materials Project"}, "values": {"host_band_gap_eV": 2.45, "stable_charges": [1, 0], "further_charges_may_be_stable": true, "transition_levels": [{"charges": "+1/0", "above_valence_band_eV": 2.4, "below_conduction_band_eV": 0.05, "kind": "shallow donor"}]}, "ground_state": {"method": "r²SCAN+rVV10", "program": "our DFT code", "energy_above_hull_meV_per_atom": 0, "magnetic_order": "none"}, "notes_on_the_results": {"notes": ["VASP then ran HSE06 on three of the defect's structures and on the perfect cell, with the atoms held. Those are the states that were stable in r²SCAN or might become so, and the hybrid hasn't tested any other charge. The valence-band top is the perfect cell's highest level, moved by r²SCAN's step from its k-point to the true top, and the gap of 2.4 eV is HSE06's by our DFT code. These values leave out spin–orbit coupling, which narrows the ground state's gap by 0.27 eV.", "As the Fermi level rises through the gap, the defect's charge goes from +1 to 0. (+1/0) is shallow: no deeper state of its electron was found, and a hydrogen-like model with a calculated band mass of 0.35 free-electron masses binds it by roughly 0.046 eV. No negative state was found to be stable in the gap (but no starting structure put a second electron into the first one's distortion).", "Counting from the valence-band top, the study from r²SCAN+rVV10's energies, in the same gap, has (+1/0) at 2.30 eV. That study's energy at a charge of 0 isn't plain r²SCAN's, whose self-interaction tends to spread a carrier. The trapped electron's energy is taken from its orbital, as calculated in the same structure without that carrier.", "At a charge of +1, it has 6 Te at 3.15 Å, where Sr had 6 Te at 3.33 Å.", "At a charge of −1 the extra electrons spread widely from each of the search's usual starting structures that settled in PBEsol, whose conduction band lies too low. So three distorted starting structures were relaxed again at a k-point where that band lies 0.23 eV higher. None gave a settled structure with those electrons localised in the gap. A DX centre isn't ruled out.", "A shallow level's depth isn't the hybrid's own, since the model takes its mass and permittivity from the study in r²SCAN. HSE06 often makes so wide a gap too narrow, by a few tenths of an eV or, in the widest, by over 2 eV, so levels may lie further from one edge or both than is given, and one just inside the true gap may be missed."]}, "run_times": {"this_property": ["Our DFT code, r²SCAN single point, 2 runs (2 atoms): 5 s (8×8×8 k-mesh) and 6 s (5×5×5 k-mesh) on 4 vCPUs (AMD EPYC).", "Our DFT code, r²SCAN single point with band energies, 4 runs (2 atoms): from 4 s (5×5×5 k-mesh, bands at 6 k-points) to 6 s (5×5×5 k-mesh, bands at 12 k-points) on 4 vCPUs (AMD EPYC), summing to 21 s.", "Our DFT code, HSE06 single point with band energies (2 atoms, 5×5×5 k-mesh, bands at 1 k-point): 5 s on 16 vCPUs (AMD EPYC).", "Our DFT code, r²SCAN DFPT Γ-point phonons, permittivity and Born charges with their ground state (2 atoms, 6×6×6 k-mesh, further k-points of its own for the field's response): 11 s on 4 vCPUs (AMD EPYC).", "pydefect, finite-size charge corrections, 25 runs: 2 to 3 s each on 4 vCPUs (AMD EPYC), summing to 66 s.", "Its runs, timed or not, include those on the perfect crystal, and the semilocal search for the defect's structures."]}}